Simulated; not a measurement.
{"formula": "La5As4S", "space_group": "I4/mmm", "property": "relaxed structure and formation energy", "method": {"name": "r²SCAN+rVV10", "program": "dft"}, "notes": ["A learned potential took the relaxation's first steps, and DFT finished it. No distortion of lower symmetry was looked for, except any that an order of spins or orbitals brings, so the crystal may be unstable against one.", "The hull is built from a list of measured and predicted phases of these elements, in the same method. Most of those were relaxed by a learned potential and then loosely by DFT, which in a few left the potential's cell as it was.", "The states at the Fermi level are averaged over about 0.1 eV.", "A label such as La1 counts that element's sites, in the structure's order.", "The formation energy is relative to double hcp La, grey As and orthorhombic S₈."], "values": {"formation_energy_eV_per_atom": -1.975, "energy_above_hull_meV_per_atom": 14, "cohesive_energy_eV_per_atom": 5.62, "band_gap_eV": 0.0, "states_at_fermi_level_per_eV_per_atom": 0.22, "unenhanced_sommerfeld_coefficient_mJ_per_K2_per_mol_of_atoms": 0.53, "density_g_per_cm3": 5.95, "volume_Å3_per_atom": 28.62, "magnetic_order": "none", "dimensions_of_bonding": 3, "is_polar": false, "nearest_neighbours_Å": {"La–As": 2.99, "La–S": 3.05}, "neighbours": {"La1": "2 As at 2.99 Å and 4 S at 3.06 Å [LaAs₂S₄ octahedron]", "La2": "6 As (4 at 3.06, 1 at 3.08 and 1 at 3.13 Å) [LaAs₆ octahedron]", "La3": "5 As (1 at 3.03 and 4 at 3.06 Å) and 1 S at 3.05 Å [LaAs₅S octahedron]", "As1": "6 La (1 at 2.99, 4 at 3.06 and 1 at 3.13 Å)", "As2": "6 La (1 at 3.03, 4 at 3.06 and 1 at 3.08 Å)", "S": "6 La (2 at 3.05 and 4 at 3.06 Å)"}, "lowest_mixture_of_other_formulas": [{"formula": "La6As5S", "space_group": "C2/m", "share_of_atoms": 0.8, "formation_energy_eV_per_atom": -1.968, "structure_is_from": "Alexandria"}, {"formula": "La3As2S", "space_group": "Immm", "share_of_atoms": 0.2, "formation_energy_eV_per_atom": -2.078, "structure_is_from": "Alexandria"}], "energy_above_that_mixture_meV_per_atom": 14}, "structure": {"cell": {"a": 4.327, "c": 30.57}, "sites": [["La", "2a", 0, 0, 0], ["La", "4e", 0, 0, 0.2001], ["La", "4e", 0, 0, 0.4001], ["As", "4e", 0, 0, 0.0978], ["As", "4e", 0, 0, 0.3009], ["S", "2b", 0, 0, 0.5]], "relaxed_in": "r²SCAN+rVV10", "before_relaxation": {"source": "a calculated one from the Alexandria database", "space_group": "I4/mmm", "cell": {"a": 4.339, "c": 30.669}, "sites": [["La", "2a", 0, 0, 0], ["La", "4e", 0, 0, 0.2001], ["La", "4e", 0, 0, 0.4003], ["As", "4e", 0, 0, 0.0979], ["As", "4e", 0, 0, 0.3009], ["S", "2b", 0, 0, 0.5]]}}, "notes_on_the_results": {"notes": ["Through its 2 As and 4 S, La1 shares edges with 12 La, and corners with 6 La (La–As/S–La 180°). Through its 6 As, La2 shares edges with 12 La, and corners with 6 La (La–As–La 179 to 180°). Through its 5 As and 1 S, La3 shares edges with 12 La, and corners with 6 La (La–S/As–La 178 to 180°).", "Another structure of this formula, one from Alexandria in space group Immm, lies 10 meV per atom below the crystal. That structure has a formation energy of −1.985 eV per atom and 28.6 Å³ per atom, and is listed with 10 atoms in its primitive cell. On its own mesh of k-points, that structure's gap is zero in r²SCAN+rVV10.", "No lower state came from starting with parallel spins."], "on_the_method": {"known_error": "On compounds with a large volume per atom in our tests, it missed measured formation enthalpies by 0.06 eV per atom and volumes by 1.7% on average. Its competing phases and elements may have used any of our builds. Put on one zero, their energies agreed within 0.13 meV per atom in nine of ten, but about one magnetic run in fifty ended in another state."}}, "run_times": {"relaxation_and_ground_state": ["The learned potential PET-MAD, first guess at the structure, which DFT may not use (10 atoms): 14 s on 4 vCPUs (AMD EPYC).", "r²SCAN+rVV10 single point, 5 runs (10 atoms): from 11 s (128 k-points, light settings) to 24 s (324 k-points) on 4 vCPUs, summing to 77 s.", "r²SCAN+rVV10 relaxation (10 atoms, 144 k-points, 4 steps): 11 s on 16 vCPUs (AMD EPYC).", "r²SCAN+rVV10 single point with band energies (10 atoms, 243 k-points, bands at 91 k-points): 10 s on 16 vCPUs (AMD EPYC).", "Together these used 12 vCPU-minutes."]}}